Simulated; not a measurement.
{"material": "ZrO2 with Ga on 6.25% of the cation sites and compensating vacancies on 1.56% of the O sites, stress-free", "wanted": "its permittivity, stiffness and piezoelectric constants", "series": ["Fluorite oxides with 2 Ga on cation sites and 1 anion vacancy, in a cell of 32 formula units, stress-free: the host changes", "ZrO2 with 2 X on cation sites and 1 anion vacancy, in a cell of 32 formula units, stress-free: the element X changes", "ZrO2 with 2n Ga on cation sites and n anion vacancies, in a cell of 32 formula units, stress-free: the number n changes"], "method": "Plane-wave PAW DFT in our DFT code, at 0 K, in a neutral periodic cell of 32 formula units, Zr30Ga2O63, with a smooth cutoff centred at 570 eV (510 in HSE06). Structures were searched with the learned potential PET-MAD, and relaxed on the forces of r²SCAN+rVV10. The cations are in one fixed quasi-random arrangement. Vacancies and guest anions are on the lowest sites that a search of each stress-free phase found. The search for the tetragonal phase leans against forms in which Hf and Zr lose their eighth bond, so such a form can lie lower. The cell's edges are relaxed and its angles held, but for the monoclinic one. Values in r²SCAN, PBEsol, LDA and HSE06 are each relaxed again in that functional, on its own lattice. Gaps are between the last filled and the first empty level on four k-points that include Γ, after a search for lower electronic states. Optical permittivities and Born charges are by perturbation theory, on k-points that our DFT code refines. The ions' harmonic response, the stiffness and the Berry phases are by finite differences on the k-point (¼, ¼, ¼), and in HSE06 on those four points.", "definitions": "Permittivities are relative and at fixed strain, stiffnesses are at fixed field, and piezoelectric constants are the proper ones. All are those of one domain, with no part from moving walls, hopping defects or a change of phase. Axes 1, 2 and 3 are x, y and z, which lie along or near each cell's a, b and c. In the polar phase a is the long axis, and c points along the polarisation as counted from the fluorite structure. The tetragonal phase has a cell like the fluorite's, and its fourfold axis is that of its largest shift, which is usually a. d33f is along c, with the plane across it clamped. A mean is a third of the trace. The effective polar frequency is that at which one vibration with all the Born charges' strength would give the ions' part of the permittivity. The shifts are means along axis 3, for a field or a strain along it, and linearity is tested only there. Coordinations are Hoppe's effective ones.", "known_errors": ["Mean errors of r²SCAN+rVV10 against measurements at room temperature, with marks that were set beforehand: monoclinic and polar fluorites' static permittivity, 17% on 4 values (mark 25%); bulk yttria-stabilised zirconia's static permittivity, 21% on 4 values (mark 20%) and 44% on 1 change with doping, which misses; doped tetragonal and cubic films' static permittivity, 41% on 6 values (mark 25%), which misses; yttria-stabilised zirconia's optical permittivity, 9% on 1 value (mark 10%).", "For HfO2 and its alloys alone, the sizes were off by these amounts: static permittivity −31 to +145% (8 values).", "For ZrO2 and its alloys alone, the sizes were off by these amounts: static permittivity −11 to +27% (6 values); optical permittivity +9% (1 value).", "Laboratories differ by up to about half on these permittivities. Stiffnesses, piezoelectric constants, strained films and uncompensated vacancies weren't checked against measurements.", "Against denser k-meshes, in one or two doped cells, the semilocal permittivities, stiffnesses and e33 moved by 0.2% at most, and the shears' e by under 2%, but the one k-point splits tetragonal HfO2's two equal principal values by up to 6%.", "In 16 polar cells VASP, along our DFT code's patterns of shifts, differed on average by 2.9% in the ions' part of ε33, 3.7% in e33 and 0.6% in C33.", "In 3 doped hafnias, the standard deviation between two or three quasi-random arrangements was 0 to 2% in the monoclinic phase's mean static permittivity, 1 to 5% in the polar one's, 18 to 39% in the tetragonal one's and 7 to 43% in e33.", "In 5 doped zirconias, the standard deviation between two or three quasi-random arrangements was 0 to 1% in the monoclinic phase's mean static permittivity, 1 to 10% in the polar one's, 2 to 7% in the tetragonal one's and 3 to 32% in e33."], "phases": {"polar orthorhombic (Pca2₁)": {"mean_static_permittivity": {"r²SCAN+rVV10": 28.3, "r²SCAN": 29.0, "PBEsol": 29.5, "LDA": 28.4, "HSE06": 27.6}, "static_permittivity_11_22_33": {"r²SCAN+rVV10": [21.2, 27.8, 35.9], "r²SCAN": [21.5, 29.1, 36.5], "PBEsol": [22.6, 29.5, 36.4], "LDA": [21.4, 27.7, 36.0], "HSE06": [20.8, 27.9, 34.2]}, "mean_optical_permittivity": {"r²SCAN+rVV10": 4.98, "r²SCAN": 4.96, "PBEsol": 5.44, "LDA": 5.42, "HSE06": 4.62}, "e33_C_per_m2": {"r²SCAN+rVV10": -1.33, "r²SCAN": -1.14, "PBEsol": -1.23, "LDA": -1.4, "HSE06": -1.04}, "e31_C_per_m2": {"r²SCAN+rVV10": -1.3, "r²SCAN": -1.57, "PBEsol": -1.1, "LDA": -0.41, "HSE06": -1.63}, "e32_C_per_m2": {"r²SCAN+rVV10": -2.01, "r²SCAN": -1.96, "PBEsol": -1.85, "LDA": -1.72, "HSE06": -1.79}, "e15_C_per_m2": {"r²SCAN+rVV10": -0.2, "r²SCAN": -0.25, "PBEsol": -0.22, "LDA": -0.09, "HSE06": -0.29}, "e24_C_per_m2": {"r²SCAN+rVV10": 1.0, "r²SCAN": 1.01, "PBEsol": 1.04, "LDA": 1.1, "HSE06": 0.9}, "d33_pm_per_V": {"r²SCAN+rVV10": -1.6, "r²SCAN": -0.8, "PBEsol": -1.6, "LDA": -2.7, "HSE06": -0.6}, "d31_pm_per_V": {"r²SCAN+rVV10": -2.1, "r²SCAN": -3.6, "PBEsol": -1.5, "LDA": 1.3, "HSE06": -4.2}, "d32_pm_per_V": {"r²SCAN+rVV10": -4.3, "r²SCAN": -4.2, "PBEsol": -4.3, "LDA": -4.2, "HSE06": -3.5}, "d15_pm_per_V": {"r²SCAN+rVV10": -3.2, "r²SCAN": -4.7, "PBEsol": -3.7, "LDA": -1.3, "HSE06": -5.5}, "d24_pm_per_V": {"r²SCAN+rVV10": 14.4, "r²SCAN": 14.7, "PBEsol": 16.0, "LDA": 16.3, "HSE06": 12.4}, "d33f_pm_per_V": {"r²SCAN+rVV10": -3.62, "r²SCAN": -3.13, "PBEsol": -3.49, "LDA": -3.79, "HSE06": -2.76}, "C11_C22_C33_GPa": {"r²SCAN+rVV10": [321, 379, 387], "r²SCAN": [301, 376, 387], "PBEsol": [313, 366, 372], "LDA": [346, 390, 390], "HSE06": [297, 388, 398]}, "C23_C13_C12_GPa": {"r²SCAN+rVV10": [130, 101, 128], "r²SCAN": [129, 93, 117], "PBEsol": [127, 102, 128], "LDA": [137, 118, 148], "HSE06": [131, 89, 115]}, "C44_C55_C66_GPa": {"r²SCAN+rVV10": [70, 60, 98], "r²SCAN": [69, 53, 91], "PBEsol": [65, 57, 94], "LDA": [68, 63, 103], "HSE06": [73, 52, 91]}, "Hill_bulk_and_shear_moduli_GPa": {"r²SCAN+rVV10": [198, 90], "r²SCAN": [191, 86], "PBEsol": [194, 85], "LDA": [213, 91], "HSE06": [192, 87]}, "gap_eV": {"r²SCAN+rVV10": 4.03, "r²SCAN": 4.05, "PBEsol": 3.58, "LDA": 3.6, "HSE06": 5.19}, "lattice_constants_A": {"r²SCAN+rVV10": [5.261, 5.051, 5.078], "r²SCAN": [5.281, 5.062, 5.091], "PBEsol": [5.247, 5.041, 5.067], "LDA": [5.197, 5.007, 5.029], "HSE06": [5.266, 5.047, 5.077]}, "what_explains_them_in_r²SCAN+rVV10": {"volume_per_cation_site_A3": 33.73, "density_g_per_cm3": 5.975, "by_element": {"Ga": {"coordination": 4.9, "bond_A": 1.956, "bader_charge_e": 2.01, "mean_born_charge_e": 3.5, "shift_against_O_pm_per_MV_per_cm": 1.25, "shift_against_O_pm_per_percent_of_strain": -1.4}, "Zr": {"coordination": 6.6, "bond_A": 2.139, "bader_charge_e": 2.69, "mean_born_charge_e": 5.34, "shift_against_O_pm_per_MV_per_cm": 1.36, "shift_against_O_pm_per_percent_of_strain": -0.97}, "O": {"coordination": 3.3, "bond_A": 2.127, "bader_charge_e": -1.34, "mean_born_charge_e": -2.65}}, "largest_shear_stress_that_the_held_shape_leaves_GPa": 0.6, "anions'_mean_polar_shift_A": 0.237, "vacancies'_and_guest_anions'_sites": [{"what": "anion vacancy", "bonded_sites": ["Ga", "Zr", "Zr"], "nearest_dopant_A": 2.1}], "effective_polar_frequency_per_cm": 279, "ions'_part_of_the_permittivity_33": {"linear": 31.0, "between fields of ±1 MV/cm": 31.3}, "with_the_ions_clamped": {"e33_C_per_m2": 0.58, "C33_GPa": 431}, "ions'_part_of_e33_C_per_m2": {"linear": -1.91, "between strains of ±0.5%": -1.91}}}, "tetragonal (P4₂/nmc)": {"mean_static_permittivity": {"r²SCAN+rVV10": 41.2, "r²SCAN": 46.9, "PBEsol": 43.9, "LDA": 36.0, "HSE06": 44.8}, "static_permittivity's_principal_values": {"r²SCAN+rVV10": [19.2, 48.7, 55.8], "r²SCAN": [19.0, 54.5, 67.1], "PBEsol": [20.7, 52.3, 58.9], "LDA": [21.6, 41.2, 45.1], "HSE06": [19.2, 51.0, 64.3]}, "mean_optical_permittivity": {"r²SCAN+rVV10": 5.03, "r²SCAN": 5.0, "PBEsol": 5.5, "LDA": 5.5, "HSE06": 4.66}, "Hill_bulk_and_shear_moduli_GPa": {"r²SCAN+rVV10": [189, 70]}, "gap_eV": {"r²SCAN+rVV10": 4.39, "r²SCAN": 4.38, "PBEsol": 3.96, "LDA": 4.0, "HSE06": 5.54}, "lattice_constants_A": {"r²SCAN+rVV10": [5.189, 5.07, 5.071], "r²SCAN": [5.216, 5.081, 5.081], "PBEsol": [5.167, 5.058, 5.061], "LDA": [5.097, 5.02, 5.026], "HSE06": [5.194, 5.064, 5.065]}, "share_of_Hf_and_Zr_with_eight_bonds_of_those_that_vacancies_allow": {"r²SCAN+rVV10": 0.99, "r²SCAN": 0.95, "PBEsol": 0.99, "LDA": 1.0, "HSE06": 0.95}, "what_explains_them_in_r²SCAN+rVV10": {"volume_per_cation_site_A3": 33.35, "density_g_per_cm3": 6.044, "by_element": {"Ga": {"coordination": 4.0, "bond_A": 1.893, "bader_charge_e": 1.99, "mean_born_charge_e": 3.32, "shift_against_O_pm_per_MV_per_cm": 1.18}, "Zr": {"coordination": 6.6, "bond_A": 2.148, "bader_charge_e": 2.69, "mean_born_charge_e": 5.39, "shift_against_O_pm_per_MV_per_cm": 1.91}, "O": {"coordination": 3.2, "bond_A": 2.13, "bader_charge_e": -1.35, "mean_born_charge_e": -2.67}}, "largest_shear_stress_that_the_held_shape_leaves_GPa": 0.5, "anions'_mean_tetragonal_shift_along_a_b_c_A": [0.27, 0.0, 0.06], "vacancies'_and_guest_anions'_sites": [{"what": "anion vacancy", "bonded_sites": ["Ga", "Zr", "Zr", "Zr"], "nearest_dopant_A": 2.4}], "effective_polar_frequency_per_cm": 225, "ions'_part_of_the_permittivity_33": {"linear": 46.6, "between fields of ±1 MV/cm": 46.6}}}, "monoclinic (P2₁/c)": {"mean_static_permittivity": {"r²SCAN+rVV10": 19.4, "r²SCAN": 19.7, "PBEsol": 20.3, "LDA": 19.3, "HSE06": 18.9}, "static_permittivity's_principal_values": {"r²SCAN+rVV10": [16.3, 20.1, 21.8], "r²SCAN": [16.6, 20.3, 22.1], "PBEsol": [17.1, 21.0, 22.8], "LDA": [16.2, 20.1, 21.7], "HSE06": [16.2, 19.5, 21.1]}, "mean_optical_permittivity": {"r²SCAN+rVV10": 4.8, "r²SCAN": 4.77, "PBEsol": 5.22, "LDA": 5.22, "HSE06": 4.44}, "Hill_bulk_and_shear_moduli_GPa": {"r²SCAN+rVV10": [181, 83]}, "gap_eV": {"r²SCAN+rVV10": 4.1, "r²SCAN": 4.15, "PBEsol": 3.54, "LDA": 3.53, "HSE06": 5.3}, "lattice_constants_A": {"r²SCAN+rVV10": [5.318, 5.138, 5.183], "r²SCAN": [5.343, 5.156, 5.186], "PBEsol": [5.306, 5.13, 5.177], "LDA": [5.249, 5.087, 5.147], "HSE06": [5.329, 5.149, 5.167]}, "what_explains_them_in_r²SCAN+rVV10": {"angles_deg": [90.0, 90.0, 99.2], "volume_per_cation_site_A3": 34.95, "density_g_per_cm3": 5.767, "by_element": {"Ga": {"coordination": 5.1, "bond_A": 1.983, "bader_charge_e": 2.0, "mean_born_charge_e": 3.5, "shift_against_O_pm_per_MV_per_cm": 0.76}, "Zr": {"coordination": 6.6, "bond_A": 2.134, "bader_charge_e": 2.68, "mean_born_charge_e": 5.26, "shift_against_O_pm_per_MV_per_cm": 0.57}, "O": {"coordination": 3.4, "bond_A": 2.127, "bader_charge_e": -1.34, "mean_born_charge_e": -2.62}}, "largest_shear_stress_that_the_held_shape_leaves_GPa": 0.7, "vacancies'_and_guest_anions'_sites": [{"what": "anion vacancy", "bonded_sites": ["Ga", "Zr", "Zr"], "nearest_dopant_A": 2.1}], "effective_polar_frequency_per_cm": 346, "ions'_part_of_the_permittivity_33": {"linear": 15.2, "between fields of ±1 MV/cm": 15.2}}}}, "changes": {"from": "ZrO2, stress-free", "the polar phase's mean static permittivity": {"r²SCAN+rVV10": 3.3, "r²SCAN": 3.2, "PBEsol": 3.1, "LDA": 3.9, "HSE06": 2.8, "methods_agree_on_the_sign": "yes"}, "the polar phase's e33, in C/m²": {"r²SCAN+rVV10": 0.33, "r²SCAN": 0.34, "PBEsol": 0.33, "LDA": 0.38, "HSE06": 0.37, "methods_agree_on_the_sign": "yes"}, "the polar phase's d33 with its plane clamped, in pm/V": {"r²SCAN+rVV10": 0.81, "r²SCAN": 0.77, "PBEsol": 0.8, "LDA": 0.97, "HSE06": 0.8, "methods_agree_on_the_sign": "yes"}, "the tetragonal phase's mean static permittivity": {"r²SCAN+rVV10": -7.5, "r²SCAN": -9.9, "PBEsol": -7.6, "LDA": -4.2, "HSE06": -7.5, "methods_agree_on_the_sign": "yes"}, "the monoclinic phase's mean static permittivity": {"r²SCAN+rVV10": -0.4, "r²SCAN": -0.4, "PBEsol": -0.3, "LDA": -0.2, "HSE06": -0.3, "methods_agree_on_the_sign": "too close to tell"}}, "r²SCAN+rVV10_structure_of_the_polar_phase": {"cell_A": [[10.522, 0.0, 0.0], [0.0, 10.101, 0.0], [0.0, 0.0, 10.156]], "fractional_positions": {"Ga": "0.0005 0.9969 0.9933; 0.7749 0.5059 0.7344", "Zr": "0.9862 0.9935 0.4983; 0.0127 0.7613 0.7533; 0.0148 0.7641 0.2419; 0.9790 0.4925 0.9953; 0.9884 0.4948 0.4977; 0.0042 0.2548 0.7514; 0.0164 0.2548 0.2503; 0.7644 0.9903 0.7539; 0.7572 0.9882 0.2561; 0.7367 0.7490 0.9874; 0.7354 0.7573 0.5015; 0.7665 0.4909 0.2531; 0.7291 0.2708 0.9840; 0.7387 0.2648 0.5105; 0.4914 0.9898 0.0025; 0.4857 0.9924 0.5034; 0.5133 0.7516 0.7495; 0.5171 0.7529 0.2494; 0.4786 0.4896 0.0042; 0.4866 0.4917 0.5046; 0.5086 0.2566 0.7499; 0.5220 0.2571 0.2561; 0.2640 0.9908 0.7547; 0.2681 0.9916 0.2508; 0.2372 0.7560 0.0013; 0.2334 0.7583 0.5007; 0.2588 0.4926 0.7505; 0.2644 0.4884 0.2541; 0.2302 0.2527 0.0011; 0.2354 0.2579 0.5040", "O": "0.8617 0.8535 0.8669; 0.8859 0.8603 0.6200; 0.8618 0.8543 0.3685; 0.8963 0.9034 0.1163; 0.9292 0.5973 0.8233; 0.8187 0.5928 0.5702; 0.9343 0.5931 0.3192; 0.8191 0.5948 0.0801; 0.8465 0.3754 0.8609; 0.8909 0.3603 0.6192; 0.8667 0.3568 0.3717; 0.8816 0.3422 0.1144; 0.9118 0.1088 0.8689; 0.8273 0.1021 0.5929; 0.9255 0.0938 0.3246; 0.6130 0.8856 0.8734; 0.6361 0.8955 0.6245; 0.6150 0.8927 0.3735; 0.6467 0.8802 0.1232; 0.6794 0.6448 0.8177; 0.5653 0.6629 0.5684; 0.6820 0.6548 0.3250; 0.5664 0.6542 0.0704; 0.5938 0.3747 0.8881; 0.6409 0.4002 0.6388; 0.6175 0.3921 0.3815; 0.6343 0.3922 0.1283; 0.6718 0.1504 0.8269; 0.5704 0.1617 0.5748; 0.6853 0.1559 0.3363; 0.6083 0.1351 0.0915; 0.3645 0.8559 0.8763; 0.3848 0.8571 0.6263; 0.3653 0.8562 0.3755; 0.3955 0.8578 0.1246; 0.4273 0.5897 0.8246; 0.3176 0.5919 0.5729; 0.4327 0.5878 0.3226; 0.3133 0.5887 0.0772; 0.3506 0.3578 0.8754; 0.3843 0.3592 0.6265; 0.3679 0.3540 0.3781; 0.3866 0.3498 0.1273; 0.4282 0.0931 0.8319; 0.3224 0.0945 0.5798; 0.4354 0.0915 0.3257; 0.3290 0.0941 0.0763; 0.1106 0.8987 0.8826; 0.1357 0.8945 0.6271; 0.1127 0.8927 0.3757; 0.1513 0.8808 0.1320; 0.1797 0.6609 0.8233; 0.0682 0.6591 0.5756; 0.1796 0.6566 0.3233; 0.0620 0.6602 0.0676; 0.1024 0.3879 0.8738; 0.1346 0.3915 0.6253; 0.1173 0.3906 0.3751; 0.1330 0.3893 0.1242; 0.1734 0.1549 0.8245; 0.0693 0.1549 0.5788; 0.1810 0.1545 0.3296; 0.0706 0.1428 0.0821"}}, "run_times": ["one phase's search with PET-MAD, and its r²SCAN+rVV10 relaxations in our DFT code, 3 runs (95 atoms): 657 to 851 s each on 4 vCPUs (AMD EPYC).", "one phase's search with PET-MAD, and its r²SCAN+rVV10 relaxations in our DFT code, 3 runs (95 atoms): 830 to 1,547 s each on 8 vCPUs (AMD EPYC).", "r²SCAN+rVV10 relaxations and responses to fields and strains, for 3 phases, in our DFT code (95 atoms): 4,106 s on 8 vCPUs (AMD EPYC).", "the phases relaxed again in r²SCAN, in our DFT code, with steps from PET-MAD (95 atoms): 149 s on 4 vCPUs (AMD EPYC).", "r²SCAN relaxations and responses to fields and strains, for 3 phases, in our DFT code (95 atoms): 2,051 s on 8 vCPUs (AMD EPYC).", "the phases relaxed again in PBEsol, in our DFT code, with steps from PET-MAD (95 atoms): 150 s on 4 vCPUs (AMD EPYC).", "PBEsol relaxations and responses to fields and strains, for 3 phases, in our DFT code (95 atoms): 1,292 s on 8 vCPUs (AMD EPYC).", "the phases relaxed again in LDA, in our DFT code, with steps from PET-MAD (95 atoms): 140 s on 4 vCPUs (AMD EPYC).", "LDA relaxations and responses to fields and strains, for 3 phases, in our DFT code (95 atoms): 1,119 s on 8 vCPUs (AMD EPYC).", "HSE06 relaxations and responses to fields and strains, for 3 phases, in our DFT code (95 atoms): 332 s on one H200."]}